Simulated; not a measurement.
{"formula": "K4Au2BiAs", "space_group": "Amm2", "property": "orbital make-up of the electronic states", "method": {"name": "r²SCAN+rVV10, with Löwdin's projections of the states", "program": "our DFT code", "known_error": "In our tests on 61 crystals, our DFT code and VASP agreed within 0.05 eV on a centre and 1 point on a share nine times in ten, but another choice of orbitals often changes a share by 10 to 60% of itself, and typically moves a centre by 0.1 eV, or by 0.3 for an early metal's d and 0.7 for a metal's p."}, "notes": ["Our DFT code projects the states on free atoms' orbitals, made orthogonal by Löwdin's method, and our own script averages over energy, so counts and shares are approximate.", "A shell's centre is the mean energy of the middle 80% of its filled states, over all its element's atoms, and its marks are the means around their 10% and 90% points. Its count includes its share of the bonds, so a formally empty shell has one too.", "Energies are from the valence-band top, and states are counted down to −12 eV, or −17 for K 3p, Bi 6s, Bi 6p, As 4s and As 4p. A shell may have gaps between its marks, so its centre is a mean and needn't be a level. Weight in a distant band can pull a mark far out, and the centre too.", "The shares of the highest filled and the lowest empty state are means over any states that are degenerate with them. Those within 0.3 eV can differ, since a flatter band nearby can outweigh that state.", "These states are calculated without spin–orbit coupling, which would split Au 5d and Bi 6p.", "The remaining notes are on the crystal's structure and ground state.", "Without spin–orbit coupling, the gap in r²SCAN+rVV10 of a compound of Pb, Bi or Po can be far wider than the real one, as it is in PbTe and Bi₂Te₃.", "With spin–orbit coupling a gap in r²SCAN+rVV10 is usually too narrow, so it needn't be nearer the real one than the gap without."], "caution": "Some of these results are doubtful; see the notes after them.", "structure": {"cell": {"a": 6.43, "b": 10.211, "c": 7.705}, "sites": [["K", "4d", 0, 0.1646, 0], ["K", "4e", 0.5, 0.178, 0.3267], ["Au", "4c", 0.2677, 0, 0.6855], ["Bi", "2a", 0, 0, 0.4093], ["As", "2b", 0.5, 0, 0.9461]], "relaxed_in": "r²SCAN+rVV10", "starting_structure": "a calculated one from the Open Quantum Materials Database"}, "values": {"filled_shells": {"K 3p": {"electrons_per_atom": 6.0, "centre_eV": -14.77, "lower_mark_eV": -14.9, "upper_mark_eV": -14.6}, "Au 5d": {"electrons_per_atom": 9.8, "centre_eV": -3.72, "lower_mark_eV": -4.6, "upper_mark_eV": -2.8}, "Bi 6s": {"electrons_per_atom": 1.8, "centre_eV": -10.18, "lower_mark_eV": -10.6, "upper_mark_eV": -7.6}, "Bi 6p": {"electrons_per_atom": 4.4, "centre_eV": -1.33, "lower_mark_eV": -4.0, "upper_mark_eV": -0.3}, "As 4s": {"electrons_per_atom": 1.8, "centre_eV": -9.98, "lower_mark_eV": -10.6, "upper_mark_eV": -5.7}, "As 4p": {"electrons_per_atom": 4.4, "centre_eV": -1.59, "lower_mark_eV": -4.5, "upper_mark_eV": -0.3}}, "shares_within_0.3_eV_of_the_valence_band_top_percent": {"Bi 6p": 41, "As 4p": 36, "Au 5d": 11, "the rest": 12}, "shares_within_0.3_eV_of_the_conduction_band_bottom_percent": {"As 4p": 5, "Bi 6p": 2, "Au 5d": 1, "the rest": 91}, "shares_of_the_highest_filled_state_percent": {"As 4p": 43, "Bi 6p": 38, "Au 5d": 11, "the rest": 8}, "shares_of_the_lowest_empty_state_percent": {"As 4p": 3, "the rest": 96}}, "ground_state": {"method": "r²SCAN+rVV10", "program": "our DFT code", "energy_above_hull_meV_per_atom": 8, "magnetic_order": "none"}, "notes_on_the_results": {"notes": ["The highest energy at which K 3p holds most of the states is −14.61 eV, and the next band begins 3.85 eV above that.", "The rest of the states lies in shells that aren't named, such as most elements' outer s, or in no orbital, as between the atoms. At the conduction-band bottom it is so large that the named shells are a poor description. Most metals' empty p shells aren't projected on, so their neighbours' counts and shares take in part of that weight."]}, "run_times": {"this_property": ["Our DFT code, r²SCAN+rVV10 single point with density of states (8 atoms, 4×4×4 k-mesh, 9×9×9 k-mesh for the density of states): 18 s on 16 vCPUs (AMD EPYC)."]}}